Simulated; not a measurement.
{"formula": "Ti5Pt3", "space_group": "P6_3/mcm", "property": "relaxed structure and formation energy", "method": {"name": "r²SCAN", "program": "dft", "known_error": "On alloys and other crystals with few anions or none in our tests, it missed measured formation enthalpies by 0.05 eV per atom and volumes by 1.5% on average. Its competing phases and elements may have used any of our builds. Put on one zero, their energies agreed within 0.13 meV per atom in nine of ten, but about one magnetic run in fifty ended in another state."}, "notes": ["A learned potential took the relaxation's first steps, and DFT finished it. No distortion of lower symmetry was looked for, except any that an order of spins or orbitals brings, so the crystal may be unstable against one.", "The values with spin–orbit coupling rest on a further run, with no atom moved and the spins started along c. All the others leave it out.", "The hull is built from a list of measured and predicted phases of these elements, in the same method. Most of those were relaxed by a learned potential and then loosely by DFT, which in a few left the potential's cell as it was.", "In our tests the cohesive energies of 22 transition metals missed by 0.4 eV per atom on average, and a compound carries its elements' errors in proportion.", "The states at the Fermi level are averaged over about 0.1 eV.", "A label such as Ti1 counts that element's sites, in the structure's order.", "The formation energy is relative to ω-Ti (lower in r²SCAN than its usual form) and fcc Pt."], "caution": "Some of these results are doubtful; see the notes after them.", "values": {"formation_energy_eV_per_atom": -0.852, "energy_above_hull_meV_per_atom": 14, "cohesive_energy_eV_per_atom": 5.91, "band_gap_eV": 0.0, "states_at_fermi_level_per_eV_per_atom": 0.64, "unenhanced_sommerfeld_coefficient_mJ_per_K2_per_mol_of_atoms": 1.5, "density_g_per_cm3": 10.48, "volume_Å3_per_atom": 16.33, "magnetic_order": "antiferromagnetic", "kind_of_order_is_decided_in_this_method": true, "net_moment_μB_per_formula_unit": 0.0, "formation_energy_with_spin_orbit_eV_per_atom": -0.861, "band_gap_with_spin_orbit_eV": 0.0, "states_at_fermi_level_with_spin_orbit_per_eV_per_atom": 0.61, "dimensions_of_bonding": 3, "is_polar": false, "nearest_neighbours_Å": {"Ti–Ti": 2.48, "Ti–Pt": 2.69}, "neighbours": {"Ti1": "8 Ti (2 at 2.48 and 6 at 3.26 Å) and 6 Pt at 2.69 Å", "Ti2": "5 Pt (2 at 2.71, 2 at 2.76 and 1 at 2.80 Å) and 10 Ti (4 at 3.12, 4 at 3.26 and 2 at 3.28 Å)", "Pt": "9 Ti at 2.69 to 2.80 Å and 2 Pt at 2.95 Å"}, "lowest_mixture_of_other_formulas": [{"formula": "Ti3Pt", "space_group": "Pm-3n", "share_of_atoms": 0.5, "formation_energy_eV_per_atom": -0.694, "structure_is_from": "the Materials Project"}, {"formula": "TiPt", "space_group": "P2_1/m", "share_of_atoms": 0.5, "formation_energy_eV_per_atom": -1.005, "structure_is_by_analogy": true}], "energy_above_that_mixture_meV_per_atom": -2}, "structure": {"cell": {"a": 7.792, "c": 4.969}, "sites": [["Ti", "4d", "1/3", "2/3", 0], ["Ti", "6g", 0.2431, 0, 0.25], ["Pt", "6g", 0.6021, 0, 0.25]], "relaxed_in": "r²SCAN", "before_relaxation": {"source": "a guess, made by putting other elements into another crystal's structure, and relaxing or resizing it with learned potentials", "space_group": "P6_3/mcm", "cell": {"a": 7.818, "c": 4.921}, "sites": [["Ti", "4d", "1/3", "2/3", 0], ["Ti", "6g", 0.2416, 0, 0.25], ["Pt", "6g", 0.6071, 0, 0.25]]}}, "notes_on_the_results": {"notes": ["The crystal lies 14 meV per atom above another structure of this formula, one built by analogy with a form of Ti₅VPt₂, in space group P-4m2. That structure has a formation energy of −0.866 eV per atom and 15.6 Å³ per atom, and is listed with 8 atoms in its primitive cell. On its own mesh of k-points, that structure's gap is zero in r²SCAN.", "The relaxed crystal is itself among the listed phases, one built by analogy with a form of Zr₅Pt₃.", "Only some starts reach its moments, and DFT often gives such a metal moments that the real one lacks, so this one's may not be real."]}, "run_times": {"relaxation_and_ground_state": ["The learned potential PET-MAD, first guess at the structure, which DFT may not use (16 atoms): 8 s on 4 vCPUs (AMD EPYC).", "r²SCAN single point, 11 runs (16 atoms): from 19 s (175 k-points, light settings) to 70 s (175 k-points, spin-polarised, light settings) on 4 vCPUs (Intel Xeon), summing to 6.3 min.", "r²SCAN single point, 12 runs (spin-polarised): from 18 s (16 atoms, 175 k-points, light settings) to 3.2 min (32 atoms, 144 k-points, light settings) on 16 vCPUs (Intel Xeon), summing to 15 min.", "r²SCAN relaxation, 5 runs: from 19 s (16 atoms, 200 k-points, 5 steps) to 2.7 min (32 atoms, 100 k-points, spin-polarised, 4 steps) on 16 vCPUs (Intel Xeon), summing to 6.9 min.", "r²SCAN single point with band energies (32 atoms, 245 k-points, bands at 68 k-points, spin-polarised): 4.7 min on 16 vCPUs (Intel Xeon).", "r²SCAN single point with density of states (32 atoms, 48 k-points, 384-point k-mesh for the density of states, spin-polarised): 86 s on 16 vCPUs (Intel Xeon).", "r²SCAN+SOC single point with density of states (32 atoms, 48 k-points, 384-point k-mesh for the density of states): 3.9 min on 16 vCPUs (Intel Xeon).", "Together these used 8.8 vCPU-hours."]}}